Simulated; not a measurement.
{"formula": "Pd8Au2P", "space_group": "Immm", "property": "plasma frequency and Fermi velocity", "method": {"name": "r²SCAN", "program": "The DFT code and BoltzTraP2 26.3.1", "known_error": "In our tests on 28 metals, its plasma frequencies missed the measured ones by 13% in the median and were mostly too high, most of all in the magnets Fe and FeSn, at 1.7 and 2.6 times the measured."}, "notes": ["BoltzTraP2 interpolated the bands from 1376 irreducible k-points. The sums over the Fermi surface are at 300 K, without spin–orbit coupling. The plasma frequency is Drude's, unscreened. All electrons are taken to have one mean free path λ, which isn't calculated. Correlations that make electrons heavier are left out."], "values": {"plasma_frequency_eV": 3.92, "rms_fermi_velocity_1e5_m_per_s": 4.93, "resistivity_times_mean_free_path_1e-16_ohm_m2": 16.9, "lowest_plasma_frequency_eV": 3.24, "highest_plasma_frequency_eV": 4.26, "resistivity_times_mean_free_path_along_best_axis_1e-16_ohm_m2": 15.0, "resistivity_times_mean_free_path_along_worst_axis_1e-16_ohm_m2": 20.7}, "structure": {"cell": {"a": 4.578, "b": 5.654, "c": 13.239}, "sites": [["Pd", "4g", 0, 0.2449, 0], ["Pd", "4i", 0, 0, 0.187], ["Pd", "8l", 0, 0.245, 0.3718], ["Au", "4j", 0.5, 0, 0.3142], ["P", "2b", 0, 0.5, 0.5]], "relaxed_in": "r²SCAN", "starting_structure": "a calculated one from the Alexandria database"}, "ground_state": {"method": "r²SCAN", "program": "dft", "energy_above_hull_meV_per_atom": 45, "magnetic_order": "none"}, "notes_on_the_results": {"notes": ["The plasma frequency is 4.26 eV along b, 4.16 along c and 3.24 along a, with a root mean square of 3.92. On their own k-mesh, these sums have 0.38 states per eV and atom at the Fermi level.", "The resistivity times λ is 15.0 × 10⁻¹⁶ Ω m² along b, 16.1 along c and 20.7 along a, with a harmonic mean of 16.9."]}, "run_times": {"this_property": ["r²SCAN single point with band energies, 8 runs (11 atoms, 240 k-points): from 15 s (bands at 202 k-points) to 50 s (bands at 320 k-points) on 16 vCPUs (Intel Xeon), summing to 3.4 min.", "BoltzTraP2, band interpolation and Boltzmann transport, 4 runs (11 atoms, 8 bands): from 7 s (202 irreducible k-points) to 14 s (1,376 irreducible k-points) on 4 vCPUs (Intel Xeon), summing to 39 s.", "Together these used 58 vCPU-minutes."]}}